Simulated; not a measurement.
{"material": "I4/mmm Pa(110) on Fd-3m ZrMo₂(111)", "family": "joints between two conductors", "design": {"substrate": "ZrMo2", "film": "Pa", "fit": 1}, "method": "One abrupt interface between two stoichiometric slabs in vacuum, at 0 K, with the film strained to the substrate. Indices are on the axes of each space group's standard setting. Each crystal was relaxed beforehand in r²SCAN+rVV10 in VASP. The learned potential PET-MAD ranked its faces and endings, and with D3 chose the arrangement, and but for magnetic metals and some other magnets set the film's thinning and inner displacements and each slab's far face, which DFT holds as they are. r²SCAN+rVV10 in our DFT code (PAW, 480 eV, dipole correction) relaxed up to 6 Å on each side of the interface, and the same atoms of each slab alone, for up to three pairs of endings. The values are those of the pair with the highest work of separation less the cost of its two cuts, which is the potential's less what the bare slabs gain in DFT.", "check_against_measurements": {"summary": "The works were compared with published values for 30 pairs. The 6 pairs of solid elements, whose values rest on estimated surface energies, were 0.27 J/m² off (root mean square), but the 24 of a metal on a carbide, nitride or boride, mostly measured as liquid drops and then raised by 28% (the median by which the solid metals' calculated surface energies exceed their liquids' measured surface tensions), were 1.3 J/m² too high on average, and their differences hardly beat predicting none (1.15 against 1.26 J/m²). The work functions of 41 faces, nearly all of elements, were 0.31 eV off, and 0.11 eV too low on average. Works between other compounds, and the distance, are unchecked. About a fifth of the library was added after this comparison: most of its magnets, ordered alloys and semimetals, every crystal of over 24 atoms, and those with Pr, Nd or a noble gas.", "properties": {"work of separation": {"bar": "missed, with an error in a change of 1.18 J/m², against a bar of 0.45 and 1.44 for predicting no change", "least_change_taken_as_resolved": "1.45 J/m²"}, "contact potential": {"bar": "missed, with an error in a change of 0.41 eV, against a bar of 0.30 and 0.82 for predicting no change", "least_change_taken_as_resolved": "0.45 eV"}}}, "warnings": ["Nothing tests how far the two crystals would react in time, or whether this interface could be grown. Other faces, endings or oxygen contents can give very different values."], "substrate": {"formula": "ZrMo2", "space_group": "Fd-3m", "lattice_lengths_A": [7.587, 7.587, 7.587], "face": "(111)", "cells_in_the_ending": 1, "outer_planes_before_relaxing": "Mo₃, Zr at 1.6 Å, Mo at 2.2 Å, Zr at 2.7 Å", "on_the_relaxed_bare_face": "each element's outermost atom lies at a depth of 0.0 Å for Mo and 1.6 Å for Zr", "bare_work_function_eV": 4.7}, "film": {"formula": "Pa", "space_group": "I4/mmm", "lattice_lengths_A": [3.911, 3.911, 3.18], "face": "(110)", "cells_in_the_ending": 1, "outer_planes_before_relaxing": "Pa, Pa at 2.8 Å", "note": "The lattice lengths are the unstrained crystal's, and the bare levels the strained film's.", "bare_work_function_eV": 3.76}, "fit": "3 cells of Pa(110) on 1 of ZrMo₂(111), with [1-1-3] along [10-1], in 24.9 Å² and 33 atoms; the film is strained by −2.6% and −3.0% in the plane and +4.0% along its normal", "values": {"work_of_separation_J_per_m2": 5.01, "shortest_distance_across_A": 3.01, "contact_potential_eV": -0.94}, "standard_errors": {}, "definitions": {"work_of_separation_J_per_m2": "The energy to part the interface into two relaxed slabs, with the film still strained.", "shortest_distance_across_A": "The shortest distance between an atom of the substrate and one of the film.", "contact_potential_eV": "The film's work function less the substrate's, on the bare faces that join."}, "search": ["the learned potential PET-MAD, with D3's dispersion, relaxed 30 placings of 3 pairs of endings, and has a work of separation of 5.39 J/m² for this one", "ZrMo₂ ends, before relaxing and in one cell of its face, in Mo₃, Zr at 1.6 Å, Mo at 2.2 Å, Zr at 2.7 Å"], "other_endings": ["in the same DFT with ZrMo₂ ending in Zr, Mo₃ at 1.6 Å, which ranks 1.74 J/m² behind: contact potential +0.80 eV and work of separation 3.39 J/m², with a bare work function of 2.97 eV for ZrMo₂ and Pa–Zr nearest across (its joined cell's furthest atom, of Pa, moved 0.94 Å)"], "bonding": "shortest distance across 3.01 Å (Pa–Mo, the film's atom first); contacts within 1.17 times their covalent radii and 0.7 Å of both atoms' shortest: Pa–Mo 48.1 per nm² at 3.01–3.25 Å, Pa–Zr 4.0 per nm² at 3.44 Å", "structure": {"cell_A": [[5.365, 0.0, 0.0], [-2.682, 4.646, 0.0], [0.0, 0.0, 38.4]], "symbols": "Zr Mo Zr Mo Mo Mo Zr Mo Zr Mo Mo Mo Zr Mo Zr Mo Mo Mo Pa Pa Pa Pa Pa Pa Pa Pa Pa Pa Pa Pa Pa Pa Pa", "substrate_atoms": 18, "positions_from_the_learned_potential_A": [[2.69, 1.56, 6.61], [-2.68, 4.65, 7.08], [0.01, 3.1, 7.55], [4.03, 0.78, 9.15], [1.35, 0.78, 9.15], [2.69, 3.09, 9.15], [0.0, 3.1, 10.78], [2.68, 1.55, 11.31], [0.0, -0.0, 11.86], [1.34, 2.32, 13.49], [-1.34, 2.32, 13.49], [0.0, 4.64, 13.49], [-2.68, 4.65, 15.11], [-0.0, 3.1, 15.68], [2.69, 1.55, 16.18], [-1.34, 3.88, 17.82], [1.38, 3.89, 17.81], [0.01, 1.53, 17.82], [-2.61, 4.56, 31.79], [1.44, 3.74, 28.94], [-2.56, 4.5, 26.1], [1.17, 3.67, 23.61], [0.18, 3.15, 20.53], [2.76, 1.46, 31.79], [1.44, 0.64, 28.94], [2.81, 1.4, 26.1], [1.24, 0.63, 23.01], [-2.66, 4.62, 20.5], [0.07, 3.01, 31.79], [-1.24, 2.19, 28.94], [0.13, 2.95, 26.1], [3.74, 2.09, 22.9], [2.7, 1.55, 19.49]], "relaxed_positions_A": [[2.69, 1.56, 6.61], [-2.68, 4.65, 7.08], [0.01, 3.1, 7.55], [4.03, 0.78, 9.15], [1.35, 0.78, 9.15], [2.69, 3.09, 9.15], [0.0, 3.1, 10.78], [2.68, 1.55, 11.31], [0.0, 0.0, 11.86], [1.34, 2.32, 13.5], [-1.34, 2.32, 13.5], [0.0, 4.65, 13.5], [-2.68, 4.65, 15.15], [0.0, 3.1, 15.67], [2.69, 1.55, 16.24], [-1.34, 3.88, 17.86], [1.37, 3.88, 17.86], [0.01, 1.54, 17.86], [-2.64, 4.6, 31.62], [1.41, 3.78, 28.77], [-2.59, 4.54, 25.94], [1.41, 3.79, 23.23], [0.05, 3.1, 20.52], [2.72, 1.5, 31.62], [1.41, 0.68, 28.77], [2.78, 1.44, 25.94], [1.41, 0.72, 23.06], [-2.68, 4.62, 20.47], [0.04, 3.05, 31.62], [-1.27, 2.23, 28.77], [0.09, 2.99, 25.94], [4.08, 2.25, 23.07], [2.7, 1.54, 19.67]], "largest_force_eV_per_A": 0.055}, "run_times": ["structure search with the learned potential PET-MAD and D3 (33 atoms): 128 s on 16 vCPUs (AMD EPYC).", "r²SCAN+rVV10 relaxation of a slab in our DFT code, 5 runs (15 to 33 atoms): 129 to 1,342 s each on 16 vCPUs (AMD EPYC, Intel Xeon).", "r²SCAN+rVV10 single point of a slab in our DFT code, 3 runs (15 to 33 atoms): 55 to 379 s each on 16 vCPUs (AMD EPYC).", "r²SCAN+rVV10 relaxation of a slab in our DFT code, 2 runs (18 atoms): 79 to 137 s each on 16 vCPUs (AMD EPYC).", "r²SCAN+rVV10 single point of a slab in our DFT code, 2 runs (18 atoms): 18 to 28 s each on 16 vCPUs (AMD EPYC)."]}